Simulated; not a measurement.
{"formula": "Y2(SO4)3", "space_group": "C2/c", "property": "refractive index and optical absorption", "method": {"name": "r²SCAN by independent particles, moved to HSE06's gap, without excitons, local fields, phonons or spin–orbit coupling", "program": "dft", "known_error": "In our tests on 54 crystals with direct gaps over 1.2 eV, it missed the refractive index measured below the gap by 3% on average, while Abbe numbers were about a quarter too high, and absorption near the edge was often only half the measured."}, "notes": ["The onsets share the error of HSE06's gap. In our tests on 19 crystals other than halides to which it gave over 6 eV, HSE06 missed the measured gap, mostly an edge of absorption, by 0.65 eV on average, and was usually too narrow.", "Coordinates of k are in the reciprocal axes of the conventional cell.", "The remaining notes are on the crystal's structure and ground state.", "The gap in r²SCAN is typically 20 to 30% too narrow, by our tests."], "values": {"refractive_index_at_long_wavelengths": 1.65, "electronic_permittivity": 2.71, "refractive_index_at_589_nm": 1.66, "refractive_index_at_589_nm_by_polarisation": {"at 4° from c": 1.64, "along b": 1.67, "nearly perpendicular to the bc plane": 1.67}, "birefringence_at_long_wavelengths": 0.028, "birefringence_at_589_nm": 0.03, "abbe_number": 71, "onset_of_direct_absorption_at_1_per_μm_eV": 7.42, "onset_above_band_gap_eV": 0.04, "onset_of_direct_absorption_at_10_per_μm_eV": 7.74, "direct_absorption_at_589_nm_per_μm": 0, "efficiency_of_an_ideal_solar_cell_0.5_μm_thick_by_direct_absorption_percent": 0.0}, "structure": {"cell": {"a": 21.26, "b": 6.555, "c": 6.863, "beta": 110.02}, "sites": [["Y", "8f", 0.1338, 0.153, 0.1144], ["S", "4e", 0, 0.1592, 0.25], ["S", "8f", 0.1814, 0.3107, 0.6666], ["O", "8f", 0.0376, 0.2866, 0.1516], ["O", "8f", 0.0488, 0.0257, 0.4016], ["O", "8f", 0.1458, 0.4964, 0.1062], ["O", "8f", 0.149, 0.1821, 0.7872], ["O", "8f", 0.1751, 0.1855, 0.481], ["O", "8f", 0.2488, 0.1547, 0.2079]], "relaxed_in": "r²SCAN", "starting_structure": "a guess, made by putting other elements into another crystal's structure, and relaxing or resizing it with learned potentials"}, "ground_state": {"method": "r²SCAN", "program": "dft", "energy_above_hull_meV_per_atom": 0, "magnetic_order": "none"}, "notes_on_the_results": {"notes": ["Every transition is moved up by 1.28 eV, which makes the least direct gap 7.42 eV, as in HSE06. The band gap in HSE06 is 7.38 eV, and without phonons nothing is absorbed between the two.", "The transition across r²SCAN's least direct gap, at a point near k = (1, 0.4, 0), is weak: its Kane energy 2|p|²/m is 0.33 eV, as a mean over polarisations. The first transition at that point whose mean Kane energy is 1 eV or more lies 1.37 eV higher.", "Some polarisation reaches 1 per μm at 7.42 eV, and at 7.55 eV all of them do, a spread of 0.13 eV. The first polarisation lies at 40° from c and the last along b, 90° apart.", "Up to 14 eV, the mean ε₂, smoothed by 0.1 eV, has peaks of 2.0 at 8.7 eV and 3.8 at 11.8 eV."]}, "run_times": {"this_property": ["HSE06 single point with band energies (34 atoms, 15 k-points, bands at 9 k-points): 26 s on 16 vCPUs (AMD EPYC).", "r²SCAN single point with independent-particle optics (34 atoms, 36 k-points, 18-point k-mesh for the optics, 237 bands, k·p interpolation between the k-points): 47 s on 16 vCPUs (Intel Xeon).", "r²SCAN single point with independent-particle optics (34 atoms, 36 k-points, 1 k-point for the optics, 88 empty bands): 14 s on 16 vCPUs (AMD EPYC).", "Together these used 23 vCPU-minutes."]}}